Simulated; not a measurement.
{"formula": "HgP2", "space_group": "Pna2_1", "property": "point defect", "of": {"defect": "Hg vacancy"}, "method": {"name": "HSE06 supercell at one k-point, with the atoms held where r²SCAN left them after a search in PBEsol, and corrected for its size", "program": "VASP 6.6.1, with our DFT code for the band gap and the permittivities, and pydefect 0.10.1 for the correction", "known_error": "This sort of defect wasn't checked systematically, but donors' levels deeper than 0.1 eV were 0.3 eV from measured ones on average, and anion vacancies' 0.5 eV."}, "notes": ["Charges from +2 to −2 were calculated, in a supercell of 48 atoms whose images lie 10.9 Å apart. There, at one mean-value k-point, away from Γ, VASP relaxed 16 defect structures with PBEsol, and then, with r²SCAN, the best at each charge that the defect held. A relaxation stops, often at its first step in the second functional, once it is predicted to gain under 4 meV more in the first or 8 meV in the second, and that gain is counted. One that runs out of steps may have up to 50 meV left. The size correction (after Kumagai and Oba) uses a static permittivity of 14.2 to 16.3 by axis.", "The remaining notes are on the crystal's structure and ground state.", "The gap in r²SCAN is typically 20 to 30% too narrow, by our tests."], "caution": "Some of these results are doubtful; see the notes after them.", "values": {"host_band_gap_eV": 1.92, "stable_charges": [0, -1, -2], "further_charges_may_be_stable": true, "transition_levels": [{"charges": "0/-1", "above_valence_band_eV": null, "below_conduction_band_eV": null}, {"charges": "-1/-2", "above_valence_band_eV": null, "below_conduction_band_eV": null}]}, "structure": {"cell": {"a": 9.863, "b": 5.447, "c": 5.154}, "sites": [["Hg", "4a", 0.1582, 0.1092, 0], ["P", "4a", 0.0082, 0.7289, 0.1547], ["P", "4a", 0.1195, 0.437, 0.3492]], "relaxed_in": "r²SCAN", "starting_structure": "a calculated one from the Open Quantum Materials Database"}, "ground_state": {"method": "r²SCAN", "program": "our DFT code", "energy_above_hull_meV_per_atom": 0, "magnetic_order": "none"}, "notes_on_the_results": {"notes": ["VASP then ran HSE06 on five of the defect's structures and on the perfect cell, with the atoms held. Those are the states that were stable in r²SCAN or might become so, and the hybrid hasn't tested any other charge. The valence-band top is the perfect cell's highest level, moved by r²SCAN's step from its k-point to the true top, and the gap of 1.9 eV is HSE06's by our DFT code. These values leave out spin–orbit coupling, which widens the ground state's gap by 0.02 eV.", "A carrier is widely spread in the hybrid. In so small a cell its exchange with itself and the size correction then make its level too deep, so that isn't settled. In our tests such acceptors came out 0.15 to 0.35 eV deeper than measured.", "A charge of +1 isn't counted, since its last carriers are probably the band's own, which only so small a cell holds near the defect.", "As the Fermi level rises through the gap, the defect's charge seems to go from +1 to 0, then −1, then −2. (+1/0) isn't settled, and came out 0.14 eV above the valence-band top and 1.77 eV below the conduction-band bottom. (0/−1) isn't settled, and came out 0.34 eV above the valence-band top and 1.58 eV below the conduction-band bottom. (−1/−2) isn't settled, and came out 0.45 eV above the valence-band top and 1.47 eV below the conduction-band bottom.", "Counting from the valence-band top, the study from r²SCAN's energies, in the same gap, has (0/−1) at 0.12 eV; (−1/−2) at 0.24 eV.", "At a charge of 0, its 4 nearest P (at first 2.51 to 2.67 Å away) move by up to 0.3 Å outwards and 0.2 Å inwards. At a charge of −1, with one unpaired electron and 54% of the atoms' spin on two P, its 4 nearest P (at first 2.51 to 2.67 Å away) move by up to 0.2 Å inwards. At a charge of +1, with one unpaired electron and 46% of the atoms' spin on one P, its 4 nearest P (at first 2.51 to 2.67 Å away) move by up to 0.3 Å outwards and 0.2 Å inwards. At a charge of −2, its 4 nearest P (at first 2.51 to 2.67 Å away) move about 0.2 Å inwards.", "At a charge of +1 and −1 a carrier has a wide orbital, which in so small a cell gains up to 0.12 eV too much by exchange with itself, so it may be bound that much less.", "The study in r²SCAN has these doubts, which the hybrid hasn't tested. Two or more of the vacancy's holes can bond the anions around it in many ways, and the search began from few of those. In our tests on cations' vacancies a wider one lowered some states by over 1 eV, and changed the stable charges of 25 of 38, mostly by adding a positive one low in the gap. So at the charges that hold that many holes the energy may be too high, and a stable charge or a level may be missing or wrong."]}, "run_times": {"this_property": ["Our DFT code, r²SCAN single point (12 atoms, 36 k-points): 10 s on 4 vCPUs (AMD EPYC).", "Our DFT code, HSE06 single point with band energies (12 atoms, 64 k-points, bands at 4 k-points): 1.9 min on 16 vCPUs (AMD EPYC).", "Our DFT code, r²SCAN single point with band energies (12 atoms, 64 k-points, bands at 4 k-points): 13 s on 4 vCPUs (AMD EPYC).", "Our DFT code, r²SCAN DFPT Γ-point phonons, permittivity and Born charges with their ground state (12 atoms, 72 k-points, 196-point k-mesh for the density and further k-points of its own for the field's response): 87 s on 16 vCPUs (AMD EPYC).", "pydefect, finite-size charge corrections, 20 runs: 2 to 3 s each on 4 vCPUs, summing to 42 s.", "Its runs, timed or not, include those on the perfect crystal, and the semilocal search for the defect's structures."]}}